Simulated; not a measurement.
{"formula": "BiTaO4", "space_group": "I4_1/a", "property": "orbital make-up of the electronic states", "method": {"name": "r²SCAN, with Löwdin's projections of the states", "program": "our DFT code", "known_error": "In our tests on 61 crystals, our DFT code and VASP agreed within 0.05 eV on a centre and 1 point on a share nine times in ten, but another choice of orbitals often changes a share by 10 to 60% of itself, and typically moves a centre by 0.1 eV, or by 0.3 for an early metal's d and 0.7 for a metal's p."}, "notes": ["Our DFT code projects the states on free atoms' orbitals, made orthogonal by Löwdin's method, and our own script averages over energy, so counts and shares are approximate.", "A shell's centre is the mean energy of the middle 80% of its filled states, over all its element's atoms, and its marks are the means around their 10% and 90% points. Its count includes its share of the bonds, so a formally empty shell has one too.", "What a shell has below the lowest energy that is counted, as in the 2s bands of N, O and F, is left out, so its count can be short.", "Energies are from the valence-band top, and states are counted down to −12 eV, or −17 for Bi 6s. A shell may have gaps between its marks, so its centre is a mean and needn't be a level. Weight in a distant band can pull a mark far out, and the centre too.", "The shares of the highest filled and the lowest empty state are means over any states that are degenerate with them. Those within 0.3 eV can differ, since a flatter band nearby can outweigh that state.", "The rest of the states lies in shells that aren't named, such as most elements' outer s, or in no orbital, as between the atoms. Most metals' empty p shells aren't projected on, so their neighbours' counts and shares take in part of that weight.", "These states are calculated without spin–orbit coupling, which would split Bi 6p and Ta 5d.", "The remaining notes are on the crystal's structure and ground state.", "With spin–orbit coupling a gap in r²SCAN is usually too narrow, so it needn't be nearer the real one than the gap without."], "caution": "The crystal's structure or ground state is in some doubt; see the notes after the results.", "values": {"filled_shells": {"Bi 6s": {"electrons_per_atom": 1.8, "centre_eV": -7.96, "lower_mark_eV": -9.8, "upper_mark_eV": -0.7}, "Bi 6p": {"electrons_per_atom": 1.1, "centre_eV": -4.4, "lower_mark_eV": -5.4, "upper_mark_eV": -2.3}, "Ta 5d": {"electrons_per_atom": 2.4, "centre_eV": -3.88, "lower_mark_eV": -5.3, "upper_mark_eV": -2.1}, "O 2p": {"electrons_per_atom": 4.9, "centre_eV": -2.89, "lower_mark_eV": -5.1, "upper_mark_eV": -1.1}}, "shares_within_0.3_eV_of_the_valence_band_top_percent": {"O 2p": 77, "Bi 6s": 19, "Ta 5d": 2, "the rest": 2}, "shares_within_0.3_eV_of_the_conduction_band_bottom_percent": {"Ta 5d": 50, "Bi 6p": 34, "O 2p": 8, "the rest": 8}, "shares_of_the_highest_filled_state_percent": {"O 2p": 78, "Bi 6s": 20, "the rest": 2}, "shares_of_the_lowest_empty_state_percent": {"Ta 5d": 59, "Bi 6p": 31, "O 2p": 5, "the rest": 5}}, "structure": {"origin_choice": 2, "cell": {"a": 5.324, "c": 11.322}, "sites": [["Bi", "4a", 0, 0.25, 0.125], ["Ta", "4b", 0, 0.25, 0.625], ["O", "16f", 0.1718, 0.0073, 0.7137]], "relaxed_in": "r²SCAN", "starting_structure": "a calculated one from the Alexandria database"}, "ground_state": {"method": "r²SCAN", "program": "our DFT code", "energy_above_hull_meV_per_atom": 66, "magnetic_order": "none"}, "notes_on_the_results": {"notes": ["The remaining notes are on the crystal's structure and ground state.", "The crystal lies 66 meV per atom above another structure of this formula, a measured one (COD 1532721) in space group Pnna.", "Without spin–orbit coupling, a wide gap in r²SCAN of an oxide of Bi is typically within about 10% of the measured edge of absorption."]}, "run_times": {"this_property": ["Our DFT code, r²SCAN single point with density of states (12 atoms, 5×5×5 k-mesh, 12×12×12 k-mesh for the density of states): 13 s on 16 vCPUs (AMD EPYC)."]}}